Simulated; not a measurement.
{"formula": "Na4Sc3NpSe8", "space_group": "R-3m", "property": "orbital make-up of the electronic states", "method": {"name": "r²SCAN, with Löwdin's projections of the states", "program": "our DFT code", "known_error": "In our tests on 61 crystals, our DFT code and VASP agreed within 0.05 eV on a centre and 1 point on a share nine times in ten, but another choice of orbitals often changes a share by 10 to 60% of itself, and typically moves a centre by 0.1 eV, or by 0.3 for an early metal's d and 0.7 for a metal's p."}, "notes": ["Our DFT code projects the states on free atoms' orbitals, made orthogonal by Löwdin's method, and our own script averages over energy, so counts and shares are approximate.", "A shell's centre is the mean energy of the middle 80% of its filled states, over all its element's atoms, and its marks are the means around their 10% and 90% points. Its count includes its share of the bonds, so a formally empty shell has one too.", "In reality the 5f states of Np are much changed by spin–orbit coupling and by correlation, which are left out, so their figures are only a rough guide.", "The shares of the highest filled and the lowest empty state are means over any states that are degenerate with them. Those within 0.3 eV can differ, since a flatter band nearby can outweigh that state.", "The rest of the states lies in shells that aren't named, such as most elements' outer s, or in no orbital, as between the atoms. Most metals' empty p shells aren't projected on, so their neighbours' counts and shares take in part of that weight.", "The d shells of Sc and Np are wide enough to take in part of the neighbours' states, so their weight in the filled states can be too high.", "These states are calculated without spin–orbit coupling, which would split Se 4p.", "The remaining notes are on the crystal's structure and ground state.", "A partly filled 5f shell has several states in r²SCAN, and a calculation can end in one that is up to 0.1 eV per atom above the lowest, with another gap and another ranking of the magnetic orders.", "The ground state's moments on neptunium are the spins alone, without the orbital moments that spin–orbit coupling brings. The real moments on neptunium, and their order, may be quite different, or they may vanish.", "r²SCAN puts the filled 5f levels of neptunium too high and the empty ones too low, so the real gap may be much wider than r²SCAN's.", "With spin–orbit coupling a gap in r²SCAN is usually too narrow, so it needn't be nearer the real one than the gap without.", "r²SCAN can choose the wrong magnetic order, or give one to a crystal that really has none."], "caution": "The crystal's structure or ground state is in some doubt; see the notes after the results.", "values": {"filled_shells": {"Sc 3d": {"electrons_per_atom": 1.6, "centre_eV": null, "lower_mark_eV": null, "upper_mark_eV": -2.1}, "Np 6d": {"electrons_per_atom": 2.1, "centre_eV": null, "lower_mark_eV": null, "upper_mark_eV": -2.4}, "Np 5f": {"electrons_per_atom": 4.2, "centre_eV": -0.42, "lower_mark_eV": -2.0, "upper_mark_eV": -0.1}, "Se 4p": {"electrons_per_atom": 4.9, "centre_eV": -2.99, "lower_mark_eV": -4.3, "upper_mark_eV": -1.8}}, "shares_within_0.3_eV_of_the_valence_band_top_percent": {"Np 5f": 82, "Se 4p": 12, "Sc 3d": 5, "the rest": 1}, "shares_within_0.3_eV_of_the_conduction_band_bottom_percent": {"Sc 3d": 75, "Np 6d": 9, "Se 4p": 7, "Np 5f": 2, "the rest": 8}, "shares_of_the_highest_filled_state_percent": {"Np 5f": 78, "Se 4p": 19, "Sc 3d": 2, "the rest": 1}, "shares_of_the_lowest_empty_state_percent": {"Sc 3d": 76, "Np 6d": 10, "Se 4p": 6, "the rest": 8}}, "structure": {"cell": {"a": 8.03, "c": 20.691}, "sites": [["Na", "3a", 0, 0, 0], ["Na", "9e", 0.5, 0, 0], ["Sc", "9d", 0.5, 0, 0.5], ["Np", "3b", 0, 0, 0.5], ["Se", "6c", 0, 0, 0.2393], ["Se", "18h", 0.1586, 0.8414, 0.0916]], "relaxed_in": "r²SCAN", "starting_structure": "a calculated one from the Alexandria database"}, "ground_state": {"method": "r²SCAN", "program": "our DFT code", "energy_above_hull_meV_per_atom": 18, "magnetic_order": "antiferromagnetic"}, "notes_on_the_results": {"notes": ["Part of Sc 3d lies far down, among the s bands, which pull its lower mark down to −8.5 eV, and can pull its centre too, which comes out at −3.16 eV, so neither is given as a value.", "Part of Np 6d lies far down, among the s bands, which pull its lower mark down to −13.1 eV, and can pull its centre too, which comes out at −4.71 eV, so neither is given as a value.", "Energies are from the valence-band top, and states are counted down to −12 eV, or −17 for Sc 3d, Np 6d and Se 4p. A shell may have gaps between its marks, so its centre is a mean and needn't be a level. Weight in a distant band can pull a mark far out, and the centre too.", "The remaining notes are on the crystal's structure and ground state.", "The ground state's band edges weren't searched for again with spin–orbit coupling, so its gap with that may be too wide."]}, "run_times": {"this_property": ["Our DFT code, r²SCAN single point with density of states (32 atoms, 75 k-points, 320-point k-mesh for the density of states, spin-polarised): 18 min on 16 vCPUs (Intel Xeon)."]}}